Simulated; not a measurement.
{"formula": "Ag3InGa8Se14", "space_group": "Cm", "property": "electric field gradients and quadrupole couplings", "method": {"name": "r²SCAN+rVV10", "program": "dft", "known_error": "In our tests on 74 crystals, 83 quadrupole couplings of various elements lay typically 10% from the measured ones, and within 25% four times in five, though small ones can be far off."}, "notes": ["The gradients are for atoms at rest. Vzz is the tensor's principal value of largest size. A coupling is the size of eQVzz/h, for the isotope's tabulated quadrupole moment Q (Stone, IAEA, INDC(NDS)-0833, 2021). A site's number counts its element's sites in the structure's order.", "Spin–orbit coupling is left out, which can move the gradients at and beside In. In our tests it moved some heavy elements' by next to nothing, and Bi's in Bi₂Se₃ by over half.", "The remaining notes are on the crystal's structure and ground state.", "r²SCAN+rVV10 puts Cu's and Ag's filled d levels too high, so such a compound's gap is typically 0.6 to 1.1 eV too narrow, and can close."], "caution": "Some of these results are doubtful; see the notes after them.", "structure": {"cell": {"a": 12.87, "b": 11.66, "c": 9.647, "beta": 115.99}, "sites": [["Ag", "2a", 0, 0, 0], ["Ag", "2a", 0.2051, 0, 0.7884], ["Ag", "2a", 0.4215, 0, 0.5436], ["In", "2a", 0.5525, 0, 0.0316], ["Ga", "4b", 0.109, 0.1666, 0.3664], ["Ga", "4b", 0.2011, 0.3305, 0.7697], ["Ga", "4b", 0.3039, 0.1651, 0.1619], ["Ga", "4b", 0.4055, 0.3293, 0.5651], ["Se", "2a", 0.2037, 0, 0.5094], ["Se", "2a", 0.4219, 0, 0.2768], ["Se", "2a", 0.7744, 0, 0.9237], ["Se", "2a", 0.9845, 0, 0.7104], ["Se", "4b", 0.0044, 0.325, 0.7312], ["Se", "4b", 0.1084, 0.1941, 0.1208], ["Se", "4b", 0.2017, 0.3383, 0.5147], ["Se", "4b", 0.3235, 0.1805, 0.926], ["Se", "4b", 0.404, 0.3386, 0.3123]], "relaxed_in": "r²SCAN+rVV10", "starting_structure": "a guess, made by putting other elements into another crystal's structure, and relaxing or resizing it with learned potentials"}, "values": {"sites": {"Ag1": {"Vzz_1e21_V_per_m2": 5.39, "asymmetry": 0.3}, "Ag2": {"Vzz_1e21_V_per_m2": 5.19, "asymmetry": 0.38}, "Ag3": {"Vzz_1e21_V_per_m2": -4.72, "asymmetry": 0.77}, "In": {"Vzz_1e21_V_per_m2": -4.12, "asymmetry": 0.83, "isotope": "115In", "quadrupole_coupling_size_MHz": 76.8, "highest_NQR_line_MHz": 12.1}, "Ga1": {"Vzz_1e21_V_per_m2": -3.33, "asymmetry": 0.56, "Vzz_axis": "at 25° to its shortest bond (to Se)", "isotope": "69Ga", "quadrupole_coupling_size_MHz": 13.8, "highest_NQR_line_MHz": 7.24}, "Ga2": {"Vzz_1e21_V_per_m2": 2.74, "asymmetry": 0.49, "Vzz_axis": "at 61° to its shortest bond (to Se)", "isotope": "69Ga", "quadrupole_coupling_size_MHz": 11.3, "highest_NQR_line_MHz": 5.88}, "Ga3": {"Vzz_1e21_V_per_m2": 4.62, "asymmetry": 0.71, "Vzz_axis": "towards a neighbouring Se", "isotope": "69Ga", "quadrupole_coupling_size_MHz": 19.1, "highest_NQR_line_MHz": 10.3}, "Ga4": {"Vzz_1e21_V_per_m2": 2.67, "asymmetry": 0.64, "Vzz_axis": "at 88° to its shortest bond (to Se)", "isotope": "69Ga", "quadrupole_coupling_size_MHz": 11.0, "highest_NQR_line_MHz": 5.88}, "Se1": {"Vzz_1e21_V_per_m2": -20.0, "asymmetry": 0.7}, "Se2": {"Vzz_1e21_V_per_m2": -16.2, "asymmetry": 0.92}, "Se3": {"Vzz_1e21_V_per_m2": -17.0, "asymmetry": 0.74}, "Se4": {"Vzz_1e21_V_per_m2": -20.2, "asymmetry": 0.58}, "Se5": {"Vzz_1e21_V_per_m2": -19.7, "asymmetry": 0.75}, "Se6": {"Vzz_1e21_V_per_m2": -17.5, "asymmetry": 0.83}, "Se7": {"Vzz_1e21_V_per_m2": -17.7, "asymmetry": 0.04}, "Se8": {"Vzz_1e21_V_per_m2": -17.8, "asymmetry": 0.86}, "Se9": {"Vzz_1e21_V_per_m2": -18.6, "asymmetry": 0.15}}}, "ground_state": {"method": "r²SCAN+rVV10", "program": "dft", "energy_above_hull_meV_per_atom": 5, "magnetic_order": "none"}, "notes_on_the_results": {"notes": ["By Löwdin's projections, Ga1's p orbital along the axis of Vzz holds 0.59 electrons, and the two across it 0.57 each on average; Ga2's p orbital along the axis of Vzz holds 0.56 electrons, and the two across it 0.59 each on average; Ga3's p orbital along the axis of Vzz holds 0.56 electrons, and the two across it 0.59 each on average. These counts move charge from anions to cations, so they compare only between sites with like neighbours, and to about 0.03 electron. In our tests an imbalance of under 0.2 electron followed the gradient poorly.", "Where the asymmetry is near 1, Vzz's sign and axis say little."]}, "run_times": {"this_property": ["r²SCAN+rVV10 single point with electric field gradients (26 atoms, 72 k-points): 45 s on 16 vCPUs (AMD EPYC).", "r²SCAN+rVV10 single point (26 atoms, 72 k-points): 62 s on 16 vCPUs (AMD EPYC).", "Together these used 29 vCPU-minutes."]}}